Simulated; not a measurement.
{"formula": "Na3ScCr2S6", "space_group": "C2/m", "property": "magnetocrystalline anisotropy and orbital moments", "method": {"name": "r²SCAN with spin–orbit coupling, in the projected form, by second variation", "program": "dft", "known_error": "On insulators with first-row d³ or high-spin d⁵ ions in our tests, it missed the measured anisotropy by up to 0.35 meV per magnetic atom. On eight of those in the DFT code, second variation missed by up to 0.13 meV, which was half of that crystal's measured value, and gave the wrong sign for one with a tiny anisotropy. r²SCAN has no unique form for spins that can tilt. On 60 random magnets with small cells, in the DFT code but with older PAW data and coarser k-meshes, the spin–orbit part in its multicollinear form, which we trust less, differed from the projected form's by a median of 21%, and had the other sign for 6. In the projected form, second variation came within 10% of self-consistent runs for 56 of the 58 of those that had both."}, "notes": ["These values belong to the calculated collinear order, which may well not be the real one, and another order would have others.", "The anisotropy is for 0 K, and includes the dipolar energy. We haven't tested the orbital moments against measurements.", "An element's sites are numbered as they come in the structure.", "The remaining notes are on the crystal's structure and ground state.", "r²SCAN can choose the wrong magnetic order, or give one to a crystal that really has none."], "caution": "Some of these results are doubtful; see the notes after them.", "values": {"anisotropy_constant_MJ_per_m3": 0.0, "anisotropy_energy_meV_per_magnetic_atom": 0.0, "hard_axis": "[103]", "direction_is_clear_of_the_known_error": false, "orbital_moments_μB": {"spins along b": {"Cr": -0.017}, "spins along a": {"Cr": -0.017}}}, "structure": {"cell": {"a": 6.28, "b": 10.877, "c": 6.856, "beta": 107.83}, "sites": [["Na", "2a", 0, 0, 0], ["Na", "4g", 0, 0.336, 0], ["Sc", "2d", 0, 0.5, 0.5], ["Cr", "4h", 0, 0.1669, 0.5], ["S", "4i", 0.2208, 0, 0.7073], ["S", "8j", 0.2434, 0.3258, 0.707]], "relaxed_in": "r²SCAN", "starting_structure": "a calculated one from the Alexandria database"}, "ground_state": {"method": "r²SCAN", "program": "dft", "energy_above_hull_meV_per_atom": 16, "magnetic_order": "antiferromagnetic", "kind_of_order_is_decided_in_this_method": false}, "notes_on_the_results": {"notes": ["In the calculated order, spins are parallel out to 6.28 Å, and opposed in all of the Cr–Cr pairs at 6.85 Å and in none at 7.25 Å. The real crystal's pattern can be another.", "Spin–orbit coupling is added to the collinear state by second variation. In r²SCAN the spin moments within atomic spheres are Cr ±2.79, S1 ±0.04, S2 ±0.04 μB. Without spin–orbit coupling, and on a rough k-mesh, the gap is about 2.1 eV.", "The easiest direction comes out as b. Spins along a cost 0.0000 meV per magnetic atom more, and along [103], the hardest, 0.0389. The barrier between the first two is K = 0.0000 MJ/m³. K is too near its error, so which direction is easier isn't settled.", "In meV per magnetic atom, the energy along a less that along b is made of +0.0000 from spin–orbit coupling in second variation and +0.0000 from the dipolar fields between the atoms (without a sample's shape). Half the change in each element's spin–orbit energy is Na +0.0000, Sc +0.0000, Cr +0.0001, S −0.0001. That splits what two elements cause together equally between them, and would add up to the first part if second order were exact.", "Orbital moments are means over a site's atoms, projected on orthogonalised (Löwdin) atomic orbitals, in second variation, and positive where parallel to the atom's spin.", "The elements' parts nearly cancel, so second variation may be far off a self-consistent result.", "The dipolar part is summed over the spin density of the run without spin–orbit coupling. It leaves out each atom's field on itself, taking an atom to be all the points that lie nearest to it.", "In its projected form, r²SCAN sees the spin density only along the direction that is being tested, so a tilt of the spins away from that direction has no exchange field.", "The finest k-mesh has 240 points, with a smearing of 0.05 eV. The directions are compared by their free energies at that smearing. The PAW data and the cutoff, of 528 eV, are the defaults of the DFT code.", "The remaining notes are on the crystal's structure and ground state.", "The magnetic order is undecided, since the lowest states are too close to rank with confidence.", "The gap depends on the order: in r²SCAN and on the same k-points, another state, with a net moment of 6.0 μB per formula unit, has a gap that is 0.12 eV narrower.", "Without a U, the gap in r²SCAN of a compound with moments on an open d shell can be several times too narrow."]}, "run_times": {"this_property": ["r²SCAN single point (24 atoms, 30 k-points, spin-polarised): 12 s on 8 vCPUs (Intel Xeon).", "NumPy and SciPy, dipolar sum over the spin density: 10 s on 8 vCPUs (Intel Xeon).", "r²SCAN single point with force-theorem magnetic anisotropy, continued from the converged state, 2 runs (24 atoms, 30 k-points, spin-polarised): 45 s and 2.5 min (240-point k-mesh for the non-self-consistent bands) on 8 vCPUs (Intel Xeon).", "Together these used 29 vCPU-minutes."]}}